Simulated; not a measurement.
{"formula": "Cu2CdSiTeS3", "space_group": "Cm", "property": "large polarons", "method": {"name": "r²SCAN, by Fröhlich's model and Feynman's solution of it, from the band masses, the Born charges and the vibrations at Γ", "program": "dft", "known_error": "In our tests on six simple semiconductors and halides, the electrons' coupling lay within 20% of the value that follows from measurements in five (listed by Devreese, arXiv:cond-mat/0004497) and was half of it in CuCl (whose measured phonon we took from memory), and holes, edges of d or f bands and compounds of Pb, Bi or Po weren't tested."}, "notes": ["Spin–orbit coupling is left out. Where an edge is made of the levels of Te, other than s levels, it can change that carrier's mass severalfold, and the other values change with the mass.", "Masses are in electron masses, at the polar phonons' energy from each band edge, and α is the Fröhlich coupling. The model leaves out short-range forces, which can trap a carrier whatever its α.", "Here k is in the reciprocal vectors of the cell that is given.", "The remaining notes are on the crystal's structure and ground state.", "r²SCAN puts Cu's and Ag's filled d levels too high, so such a compound's gap is typically 0.6 to 1.1 eV too narrow, and can close."], "caution": "Some of these results are doubtful; see the notes after them.", "values": {"electron_frohlich_coupling": 0.362, "electron_polaron_binding_meV": 10, "electron_polaron_mass_m_e": 0.21, "hole_frohlich_coupling": 0.801, "hole_polaron_binding_meV": 23, "hole_polaron_mass_m_e": 0.98, "mean_longitudinal_polar_phonon_meV": 29}, "structure": {"cell": {"a": 7.997, "b": 7.938, "c": 6.551, "beta": 125.76}, "sites": [["Cu", "4b", 0, 0.2243, 0], ["Cd", "2a", 0.4897, 0, 0.4568], ["Si", "2a", 0.9613, 0, 0.4619], ["Te", "2a", 0.3454, 0, 0.7517], ["S", "2a", 0.8821, 0, 0.7249], ["S", "4b", 0.3495, 0.2834, 0.2149]], "relaxed_in": "r²SCAN", "starting_structure": "a calculated one from the Open Quantum Materials Database"}, "ground_state": {"method": "r²SCAN", "program": "dft", "energy_above_hull_meV_per_atom": 58, "magnetic_order": "none"}, "notes_on_the_results": {"notes": ["ε∞ is 7.74 and ε₀ is 10.6, and 1/ε∞ − 1/ε₀, as a mean over directions, is 0.0349. The longitudinal polar modes that screen most lie between 7 and 61 meV. One mean stands for them only roughly.", "Electrons, at Γ: the conductivity mass is 0.20, and α uses ⟨√m⟩² = 0.20. Summed over the polar modes, α is 0.36, and with a mean phonon of 29 meV the length √(ħ/2mω) is 25.8 Å. The polaron is bound by 10.4 meV, and its mass is 0.21.", "Holes, at a point near k = (0.69, 0, −0.14): the conductivity mass is 0.81, and α uses ⟨√m⟩² = 1.0. Summed over the polar modes, α is 0.80, and with a mean phonon of 28 meV the length √(ħ/2mω) is 11.5 Å. The polaron is bound by 23.0 meV, and its mass is 0.98. With the band's anisotropy, the coupling is taken to add to the polaron's mass as α = 1.05 would in a round band. By direction and band, the masses run from about 0.38 to 3.2 or more, so one mass stands for them only roughly. At 0.35 Å⁻¹ from this edge the band is still within 0.03 eV of it, where even the heaviest fitted mass would put it 0.14 eV away. So the band is flatter along that way than the model takes it to be, or has another valley there, and these carriers' values are rough. Another valley at Γ, 0.06 eV further from the gap, is left out.", "With so narrow a calculated gap, ε∞ and a light band's mass can be far off, and the polarons' values with them."]}, "run_times": {"this_property": ["r²SCAN DFPT Γ-point phonons, permittivity and Born charges with their ground state (8 atoms, 128 k-points, 432-point k-mesh for the density and further k-points of its own for the field's response): 1.8 min on 16 vCPUs (AMD EPYC).", "r²SCAN single point with band energies, 4 runs (8 atoms, 60 k-points): from 9 s (bands at 1 k-point) to 29 s (bands at 105 k-points) on 4 vCPUs (AMD EPYC), summing to 57 s.", "r²SCAN single point with band energies (8 atoms, 60 k-points, bands at 197 k-points): 11 s on 16 vCPUs (AMD EPYC).", "Together these used 35 vCPU-minutes."]}}